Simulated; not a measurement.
{"formula": "YVPt6", "space_group": "P4/mmm", "property": "electric field gradients and quadrupole couplings", "method": {"name": "r²SCAN", "program": "dft", "known_error": "These runs use the DFT code's usual PAW data, as the ground state did."}, "notes": ["The gradients are for atoms at rest. Vzz is the tensor's principal value of largest size. A coupling is the size of eQVzz/h, for the isotope's tabulated quadrupole moment Q (Stone, IAEA, INDC(NDS)-0833, 2021). A site's number counts its element's sites in the structure's order.", "Spin–orbit coupling is left out, which can move the gradients at and beside Pt. In our tests it moved some heavy elements' by next to nothing, and Bi's in Bi₂Se₃ by over half.", "The gradients are those of the magnetic state, whose order, uneven filling of the orbitals or slight distortion can give a site a gradient or an asymmetry that the structure's symmetry forbids. Where it makes a site's atoms differ, the largest is given. An NQR line leaves out the hyperfine field of that order, which would split it.", "The remaining notes are on the crystal's structure and ground state.", "r²SCAN can give a metal moments that are too large, or that the real one lacks, and can choose the wrong order."], "caution": "Some of these results are doubtful; see the notes after them.", "values": {"sites": {"Y": {"Vzz_1e21_V_per_m2": 1.01, "asymmetry": 0.0}, "V": {"Vzz_1e21_V_per_m2": -3.45, "asymmetry": 0.0, "isotope": "51V", "quadrupole_coupling_size_MHz": 4.34, "highest_NQR_line_MHz": 0.929}, "Pt1": {"Vzz_1e21_V_per_m2": -13.8, "asymmetry": 0.0, "Vzz_axis": "along c"}, "Pt2": {"Vzz_1e21_V_per_m2": -6.18, "asymmetry": 0.0, "Vzz_axis": "along c"}, "Pt3": {"Vzz_1e21_V_per_m2": -7.62, "asymmetry": 0.15, "Vzz_axis": "at right angles to c"}}}, "structure": {"cell": {"a": 3.99, "c": 8.035}, "sites": [["Y", "1a", 0, 0, 0], ["V", "1b", 0, 0, 0.5], ["Pt", "1c", 0.5, 0.5, 0], ["Pt", "1d", 0.5, 0.5, 0.5], ["Pt", "4i", 0, 0.5, 0.2669]], "relaxed_in": "r²SCAN", "starting_structure": "a calculated one from the Alexandria database"}, "ground_state": {"method": "r²SCAN", "program": "dft", "energy_above_hull_meV_per_atom": 16, "magnetic_order": "antiferromagnetic"}, "notes_on_the_results": {"notes": ["By Löwdin's projections in the DFT code, Pt1's d orbitals hold 9.03 electrons, and dxy + dx²−y² − (dxz + dyz)/2 − dz² is +0.05, with z along the axis of Vzz; Pt2's d orbitals hold 8.94 electrons, and dxy + dx²−y² − (dxz + dyz)/2 − dz² is +0.01, with z along the axis of Vzz; Pt3's d orbitals hold 8.98 electrons, and dxy + dx²−y² − (dxz + dyz)/2 − dz² is +0.04, with z along the axis of Vzz. These counts move charge from anions to cations, so they compare only between sites with like neighbours, and to about 0.03 electron. A positive imbalance makes Vzz more positive, but uneven p orbitals, which aren't counted, often outweigh it.", "The gradient at Pt1, Pt2 and Pt3 is what is left of large parts that cancel.", "At Y and V, a coarser mesh of k-points may change the gradient by up to a quarter, or by 0.04 × 10²¹ V/m² where it is small.", "We haven't compared a gradient at Pt1, Pt2 and Pt3 with measurement, so the known error doesn't cover it."]}, "run_times": {"this_property": ["r²SCAN single point with electric field gradients (16 atoms, 726 k-points, spin-polarised): 65 s on 16 vCPUs (Intel Xeon).", "r²SCAN single point with electric field gradients on a coarser k-mesh as a check (16 atoms, 324 k-points, spin-polarised): 4.2 min on 4 vCPUs (Intel Xeon).", "r²SCAN single point (16 atoms, 324 k-points, spin-polarised): 67 s on 16 vCPUs (AMD EPYC).", "Together these used 52 vCPU-minutes."]}}